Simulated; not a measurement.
{"formula": "Ac2NCl3", "space_group": "Ibam", "property": "relaxed structure and formation energy", "method": {"name": "r²SCAN+rVV10", "program": "dft", "known_error": "On compounds with a large volume per atom in our tests, it missed measured formation enthalpies by 0.06 eV per atom and volumes by 1.7% on average."}, "notes": ["The values with spin–orbit coupling rest on a further run, with no atom moved. All the others leave it out.", "The hull is built from a list of measured and predicted phases of these elements, in the same method. Most of those were relaxed by a learned potential and then loosely by DFT, which in a few left the potential's cell as it was.", "A label such as Cl1 counts that element's sites, in the structure's order.", "The formation energy is relative to fcc Ac, N₂ molecules and Cl₂ molecules.", "Actinium has no stable isotope, so this crystal is radioactive.", "The gap of a halide in r²SCAN+rVV10 is typically 25 to 35% too narrow, by our tests."], "structure": {"cell": {"a": 7.02, "b": 14.273, "c": 6.32}, "sites": [["Ac", "8j", 0.1802, 0.0957, 0], ["N", "4a", 0, 0, 0.25], ["Cl", "4b", 0.5, 0, 0.25], ["Cl", "8j", 0.2035, 0.8077, 0]], "relaxed_in": "r²SCAN+rVV10", "before_relaxation": {"source": "a calculated one, made by putting other elements into a structure from the Materials Project or the Crystallography Open Database and relaxing it with the learned potential PET-OMat", "space_group": "Ibam", "cell": {"a": 7.208, "b": 14.339, "c": 6.379}, "sites": [["Ac", "8j", 0.1777, 0.0942, 0], ["N", "4a", 0, 0, 0.25], ["Cl", "4b", 0.5, 0, 0.25], ["Cl", "8j", 0.1843, 0.8026, 0]]}}, "values": {"formation_energy_eV_per_atom": -2.595, "energy_above_hull_meV_per_atom": 0, "cohesive_energy_eV_per_atom": 5.33, "band_gap_eV": 3.54, "gap_is_direct": false, "least_direct_gap_eV": 3.58, "density_g_per_cm3": 6.02, "volume_Å3_per_atom": 26.39, "magnetic_order": "none", "formation_energy_with_spin_orbit_eV_per_atom": -2.586, "band_gap_with_spin_orbit_eV": 3.52, "least_direct_gap_with_spin_orbit_eV": 3.54, "dimensions_of_bonding": 3, "is_polar": false, "nearest_neighbours_Å": {"Ac–N": 2.44, "Ac–Cl": 3.03}, "neighbours": {"Ac": "2 N at 2.44 Å (81° apart) and 6 Cl at 3.03 to 3.45 Å [1 more Cl at 4.11 Å]", "N": "4 Ac at 2.44 Å", "Cl1": "4 Ac at 3.07 Å", "Cl2": "4 Ac (1 at 3.03, 1 at 3.13 and 2 at 3.45 Å)"}, "shortest_distances_of_other_pairs_Å": {"Ac–Ac": 3.72}, "lowest_mixture_of_other_formulas": [{"formula": "Ac3NCl6", "space_group": "P-1", "share_of_atoms": 0.833, "formation_energy_eV_per_atom": -2.709, "structure_is_by_analogy": true}, {"formula": "AcN", "space_group": "Fm-3m", "share_of_atoms": 0.167, "formation_energy_eV_per_atom": -1.354, "structure_is_by_analogy": true}], "energy_above_that_mixture_meV_per_atom": -112}, "notes_on_the_results": {"notes": ["DFT reaches this structure both by itself and after a learned potential has taken the relaxation's first steps. No distortion of lower symmetry was looked for, except any that an order of spins or orbitals brings, so the crystal may be unstable against one.", "Through its 2 N and 6 Cl, Ac shares faces with 2 Ac, edges with 6 Ac, and corners with 6 Ac.", "Learned potentials relaxed some other structures of this formula and put them higher, and DFT didn't calculate them. The nearest is in space group C2/m, and is estimated to lie about 95 meV per atom higher.", "The relaxed crystal is itself among the listed phases, one built by analogy with a form of La₂NCl₃.", "No moments survive from a start with parallel spins.", "The band gap is indirect, from a point near k = (0.5, 0, 0) to Γ. The least direct gap lies at Γ. Here k is in the reciprocal axes of the conventional cell."]}, "run_times": {"relaxation_and_ground_state": ["r²SCAN+rVV10 single point, 4 runs (12 atoms): from 40 s (24 k-points) to 2.0 min (32 k-points, spin-polarised) on 4 vCPUs (Intel Xeon), summing to 5.2 min.", "r²SCAN+rVV10 relaxation, 2 runs (12 atoms, 6 steps): 3.0 min (16 k-points) and 3.5 min (32 k-points) on 4 vCPUs (Intel Xeon).", "r²SCAN+rVV10 single point with band energies (12 atoms, 32 k-points, bands at 47 k-points): 31 s on 16 vCPUs (Intel Xeon).", "r²SCAN+rVV10 single point with band energies (12 atoms, 32 k-points, bands at 11 k-points): 52 s on 4 vCPUs (Intel Xeon).", "r²SCAN+rVV10+SOC single point with band energies (12 atoms, 24 k-points, bands at 11 k-points): 75 s on 16 vCPUs (Intel Xeon).", "Together these used 78 vCPU-minutes."]}}